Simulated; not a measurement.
{"formula": "Ba2CeZrS6", "space_group": "P2_1/c", "property": "relaxed structure and formation energy", "method": {"name": "r²SCAN+rVV10", "program": "dft", "known_error": "On compounds with a large volume per atom in our tests, it missed measured formation enthalpies by 0.06 eV per atom and volumes by 1.7% on average. Its competing phases and elements may have used any of our builds. Put on one zero, their energies agreed within 0.13 meV per atom in nine of ten, but about one magnetic run in fifty ended in another state."}, "notes": ["A learned potential took the relaxation's first steps, and DFT finished it. No distortion of lower symmetry was looked for, except any that an order of spins or orbitals brings, so the crystal may be unstable against one.", "The hull is built from a list of measured and predicted phases of these elements, in the same method. Most of those were relaxed by a learned potential and then loosely by DFT, which in a few left the potential's cell as it was.", "In our tests the cohesive energies of 22 transition metals missed by 0.4 eV per atom on average, and a compound carries its elements' errors in proportion.", "A label such as S1 counts that element's sites, in the structure's order.", "The formation energy is relative to bcc Ba, fcc Ce, ω-Zr (lower in r²SCAN+rVV10 than its usual form) and orthorhombic S₈.", "Our list of phases has no other structure of this formula, so none was compared.", "r²SCAN leaves the 4f electron of trivalent Ce at the Fermi level, which can make an insulator a metal. A partly filled 4f shell has several states in r²SCAN, and a calculation can end in one that is up to 0.1 eV per atom above the lowest.", "The gap in r²SCAN+rVV10 is typically 20 to 30% too narrow, by our tests."], "caution": "Some of these results are doubtful; see the notes after them.", "values": {"formation_energy_eV_per_atom": -2.199, "energy_above_hull_meV_per_atom": 10, "cohesive_energy_eV_per_atom": 5.52, "band_gap_eV": 1.28, "gap_is_direct": false, "least_direct_gap_eV": 1.29, "density_g_per_cm3": 4.36, "volume_Å3_per_atom": 26.58, "magnetic_order": "none", "dimensions_of_bonding": 3, "is_polar": false, "nearest_neighbours_Å": {"Zr–S": 2.54, "Ce–S": 2.68, "Ba–S": 3.16}, "neighbours": {"Ba": "8 S at 3.16 to 3.53 Å [1 more S at 4.03 Å]", "Ce": "6 S (2 at 2.68, 2 at 2.69 and 2 at 2.70 Å) [CeS₆ octahedron]", "Zr": "6 S (2 at 2.54, 2 at 2.55 and 2 at 2.57 Å) [ZrS₆ octahedron]", "S1": "1 Zr at 2.54 Å, 1 Ce at 2.68 Å and 2 Ba at 3.16 and 3.21 Å", "S2": "1 Zr at 2.55 Å, 1 Ce at 2.70 Å and 3 Ba (1 at 3.17, 1 at 3.41 and 1 at 3.53 Å)", "S3": "1 Zr at 2.57 Å, 1 Ce at 2.69 Å and 3 Ba (1 at 3.19, 1 at 3.41 and 1 at 3.50 Å)"}, "lowest_mixture_of_other_formulas": [{"formula": "Ba3Zr2S7", "space_group": "P4_2/mnm", "share_of_atoms": 0.6, "formation_energy_eV_per_atom": -2.214, "structure_is_from": "the Materials Project"}, {"formula": "BaCe2S5", "space_group": "P2_1/c", "share_of_atoms": 0.4, "formation_energy_eV_per_atom": -2.202, "structure_is_by_analogy": true}], "energy_above_that_mixture_meV_per_atom": 10}, "structure": {"cell": {"a": 7.111, "b": 7.325, "c": 12.414, "beta": 124.71}, "sites": [["Ba", "4e", 0.265, 0.0582, 0.7504], ["Ce", "2a", 0, 0, 0], ["Zr", "2d", 0.5, 0, 0.5], ["S", "4e", 0.18, 0.0128, 0.2569], ["S", "4e", 0.2506, 0.6981, 0.0402], ["S", "4e", 0.344, 0.2112, 0.0404]], "relaxed_in": "r²SCAN+rVV10", "before_relaxation": {"source": "a calculated one from the Alexandria database", "space_group": "P2_1/c", "cell": {"a": 7.167, "b": 7.399, "c": 12.498, "beta": 124.67}, "sites": [["Ba", "4e", 0.2662, 0.0589, 0.7506], ["Ce", "2a", 0, 0, 0], ["Zr", "2d", 0.5, 0, 0.5], ["S", "4e", 0.1802, 0.0143, 0.2568], ["S", "4e", 0.2525, 0.7002, 0.0403], ["S", "4e", 0.3422, 0.213, 0.041]]}}, "notes_on_the_results": {"notes": ["Through its 8 S, Ba shares faces with 1 Ce and 1 Zr, edges with 4 Ba, 2 Ce and 2 Zr, and corners with 6 Ba, 1 Ce and 1 Zr. Through its 6 S, Ce shares faces with 2 Ba, edges with 4 Ba, and corners with 2 Ba and 6 Zr. Through its 6 S, Zr shares faces with 2 Ba, edges with 4 Ba, and corners with 2 Ba and 6 Ce.", "The relaxed crystal is itself among the listed phases, one from Alexandria.", "No moments survive from a start with parallel spins.", "The band gap is indirect, from the zone-boundary point k = (0.5, 0.5, −0.5) to the zone-boundary point k = (0.5, 0, 0). The least direct gap lies at the zone-boundary point k = (0.5, 0.5, −0.5). Here k is in the reciprocal axes of the conventional cell.", "Its Ce comes out tetravalent, with no moment, which is doubtful in a compound without N, O, F or Cl: in our tests Ce was trivalent in all 30 such compounds that had a gap and a measured structure, though most of their formulas ask for that. So the real crystal, if it exists, may have moments on Ce, and then a narrower gap or none, whatever the method's usual error."]}, "run_times": {"relaxation_and_ground_state": ["The learned potential PET-MAD, first guess at the structure, which DFT may not use (20 atoms): 21 s on 4 vCPUs (AMD EPYC).", "r²SCAN+rVV10 single point, 2 runs (20 atoms): 7 s (24 k-points, spin-polarised) and 7 s (72 k-points) on 16 vCPUs (AMD EPYC).", "r²SCAN+rVV10 relaxation (20 atoms, 24 k-points, 5 steps): 9 s on 16 vCPUs (AMD EPYC).", "r²SCAN+rVV10 single point with band energies, 2 runs (20 atoms, 24 k-points): 10 s (bands at 41 k-points) and 17 s (bands at 55 k-points) on 16 vCPUs.", "Together these used 15 vCPU-minutes."]}}